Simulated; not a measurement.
{"property": "adsorption energy", "adsorbate": "CH2", "adsorbate_name": "methylene", "adsorbate_formula": "CH2", "surface": "bare cubic TaN(100), distorted", "series": ["Adsorption of CHx on bare cubic TaN(100), distorted, changing the number of H"], "definition": "The energy of the slab with one adsorbate, less those of the relaxed clean slab and the free adsorbate, so that a negative one means binding. It has no zero-point, thermal or spin–orbit term.", "method": "Plane-wave PAW DFT, with a dipole correction and Gaussian smearing of 0.2 eV, extrapolated to none. r²SCAN+rVV10 relaxed the slabs at a cutoff of 570 eV with a Γ-centred 3×3 mesh. rev-vdW-DF2, vdW-DF2 and RPBE each relaxed the lowest structure and its references again, with no search of its own (so a looser form may be lower in it) and with the slab scaled to its own lattice, at 510 eV (570 for vdW-DF2). The free adsorbate is in a box, at Γ with 0.01 eV of smearing. The DFT code's cutoffs are the middle of a smooth edge, and its single points have its search for lower electronic states. The slab's runs have no spin, and that with the adsorbate was tested for a magnetic state.", "slab": "The slab was cut from the bulk crystal, with 3 atomic layers. The lowest is held at the bulk's places. The best arrangements from annealing with the learned potential PET-MAD-S were at most 0.01 eV lower in DFT. Its cell has 48 Ta and 48 N, and one adsorbate on one side, which is 0.65 per nm².", "search": "The learned potential PET-MAD with D3 and another learned potential proposed poses from 208 starts and 24 further moves. DFT took a few steps in 10 trials, and went on to relax 3. The search was for the whole molecule, and didn't look for its reactions, whose products may lie much lower. Starts were put in contact, so a barrier may lie between the gas and a structure here.", "known_errors": "Against 5 measured energies of small molecules on RuO₂, IrO₂ and TiN, r²SCAN+rVV10 failed our check. It missed them by 0.47 eV on average (41% of their mean), mostly binding too strongly. The other methods' errors in the energies were 31% in rev-vdW-DF2, 17% in vdW-DF2 and 36% in RPBE. Against the RPA on its own structures, on Cu, Ru, Mo and TiN, r²SCAN+rVV10 bound molecules more strongly by 0.42 eV on average (44%, in 38 cases), and atoms and radicals by 0.45 eV (12%, in 17). rev-vdW-DF2 did so by 21% and 13%. In 70 random cases, two searches that were at least as thorough as this one differed by over 0.05 eV in five (by up to 1.2 eV, or about 50%), and in a sixth only one of them found a minimum with the molecule whole. So a lower structure is missed in a few per cent or more. In 25 cases, 1.3 to 2 times the area moved the energy by 0.02 eV on average (1%), and 0.19 at most. On ten metallic faces two more held layers moved CO's and O's energies by 0.06 eV on average (2%), and by 0.13 at most. ", "notes": ["Real cubic TaN has vacancies. This perfect, thin slab distorts, which lifts one top N in four and lowers the energy by about 0.17 eV for each top Ta. That pattern is this cell's, not a measured one, and an adsorbate can change it.", "The energies here count from a higher, metastable form."], "adsorption_energy_eV": {"r²SCAN+rVV10": -4.17, "rev-vdW-DF2": -4.21, "vdW-DF2": -4.06, "RPBE": -3.76}, "agreement": "The 4 functionals agree on the sign. They span 0.45 eV, or 11% of r²SCAN+rVV10's value.", "in_r²SCAN+rVV10": {"geometry": {"about": "A bond here is a distance within 0.4 Å of the sum of two covalent radii, or 0.3 Å with H.", "binding": "Its C is bonded to 2 Ta of the surface.", "bonds_to_the_surface": {"adsorbate C (which had bonds to 2 H) to surface Ta (which had 5 N among its neighbours)": {"ang": [2.22, 2.22], "bond_index_ICOBI": [0.83, 0.83]}}, "height_of_its_lowest_C_over_the_outermost_N_ang": 1.74, "its_most_changed_bonds_free_and_adsorbed_ang": {"C–H": [[1.078, 1.095], [1.078, 1.094]]}, "angles_free_and_adsorbed_deg": {"at its bonded C": [[134.1], [111.3]]}, "largest_move_in_the_slab_but_for_H_ang": {"Ta": 0.42}, "shortest_distance_to_its_periodic_images_ang": 10.6}, "parts_of_the_energy_eV": {"straining_the_slab": 1.08, "straining_the_adsorbate": 0.22, "joining_the_two_in_those_shapes": -5.47}, "rVV10's_term_within_the_whole_eV": -0.12, "bader_charges_e": {"net_on_the_adsorbate's_atoms": -0.85, "at_its_closest_bonds_before_and_after": {"adsorbate C (which had bonds to 2 H)": [-0.17, -0.79], "surface Ta (which had 5 N among its neighbours)": [1.81, 1.9]}}, "dipole_of_the_free_adsorbate_debye": 0.57, "work_function_clean_and_covered_eV": [3.35, 3.6], "d_band_centre_of_the_clean_site_from_the_fermi_level_eV": {"Ta": 0.54}, "moments_muB": {"free_adsorbate": 2.0, "clean_slab": 0.0, "slab_with_the_adsorbate": 0.0, "of_which_on_the_adsorbate_by_hirshfeld": 0.0}, "vibrations": {"about": "Harmonic and unscaled. The slab is fixed. Modes against the surface are rough, and those under 100 cm⁻¹ aren't listed.", "free_per_cm": [3366, 3133, 1058], "adsorbed_per_cm": [3077, 2998, 1347, 762, 701, 680, 553, 279, 266], "change_of_zero_point_energy_on_adsorption_eV": 0.19}, "other_relaxed_structures": [{"binding": "Its C is bonded to 2 Ta of the surface.", "closest_bonds": ["adsorbate C (which had bonds to 2 H) to surface Ta (which had 5 N among its neighbours), 2.21 Å", "adsorbate C (which had bonds to 2 H) to surface Ta (which had 5 N among its neighbours), 2.23 Å"], "energy_from_the_same_zero_eV": -3.97}, {"binding": "Its C is bonded to 1 Ta of the surface.", "closest_bonds": ["adsorbate C (which had bonds to 2 H) to surface Ta (which had 5 N among its neighbours), 1.94 Å"], "energy_from_the_same_zero_eV": -3.83}], "structure": {"about": "In Å, from the slab's nearest atom, with z along the outward normal.", "cell_ang": [[12.409, 0.0, 0.0], [0.0, 12.409, 0.0], [0.0, 0.0, 22.0]], "adsorbate": ["C -0.13 1.34 1.76", "H 0.74 1.34 2.42", "H -1.06 1.34 2.34"], "nearest_atoms_of_the_slab": ["Ta 0.00 0.00 0.00", "Ta 0.00 2.68 0.00", "N 1.74 1.34 0.03", "N -1.75 1.34 -0.29", "Ta -3.29 -0.32 -0.30", "Ta -3.29 3.00 -0.30", "N 1.43 -1.74 0.05", "N 1.43 4.41 0.05", "Ta 3.00 -0.30 -0.33", "Ta 3.01 2.98 -0.33"]}}, "as_the_other_functionals_relaxed_it": {"rev-vdW-DF2": {"lattice_longer_by_percent": 0.4, "bond_from_its_C_to_Ta_ang": 2.23}, "vdW-DF2": {"lattice_longer_by_percent": 2.9, "bond_from_its_C_to_Ta_ang": 2.25}, "RPBE": {"lattice_longer_by_percent": 1.2, "bond_from_its_C_to_Ta_ang": 2.24}}, "orbital_levels_from_the_vacuum_eV": {"about": "An empty level within 1.2 eV of the vacuum is left out.", "r²SCAN+rVV10": {"free_adsorbate": {"highest_filled": -6.16, "lowest_empty": -2.29}}}, "runs_below": "They are those on the slab with its adsorbate, and any that ran out of memory. The references' had like inputs, and are left out with their warnings. The first steps were stopped after six on purpose, which the DFT code can call a failure.", "run_times": ["run in the DFT code that needed more memory, 15 runs: 147 to 868 s each on 8 vCPUs (AMD EPYC, Intel Xeon).", "relaxations with a learned potential, and not DFT (99 atoms): 19 s on one shared H100.", "search for poses with the learned potential PET-MAD-S 1.6.0 and D3 (99 atoms): 612 s on 16 vCPUs (AMD EPYC).", "r²SCAN+rVV10 first steps from several poses in the DFT code, 3 runs (99 atoms): 1,010 to 4,088 s each on 16 vCPUs (AMD EPYC, Intel Xeon).", "r²SCAN+rVV10 relaxation, 3 runs (99 atoms): 390 to 544 s each on 16 vCPUs (AMD EPYC).", "r²SCAN+rVV10 forces at displaced structures, for vibrations, in the DFT code (99 atoms): 6,039 s on 16 vCPUs (Intel Xeon).", "run in the DFT code that needed more memory: 1,300 s on 16 vCPUs (AMD EPYC).", "r²SCAN+rVV10 single point (99 atoms): 6,142 s on 32 vCPUs (AMD EPYC).", "r²SCAN+rVV10 single point, 2 runs (99 atoms): 868 to 1,300 s each on 16 vCPUs (Intel Xeon).", "rev-vdW-DF2 relaxation (99 atoms): 1,135 s on 16 vCPUs (Intel Xeon).", "rev-vdW-DF2 single point (99 atoms): 131 s on 16 vCPUs (AMD EPYC).", "vdW-DF2 relaxation (99 atoms): 2,061 s on 16 vCPUs (Intel Xeon).", "vdW-DF2 single point (99 atoms): 111 s on 16 vCPUs (AMD EPYC).", "RPBE relaxation (99 atoms): 1,105 s on 8 vCPUs (Intel Xeon).", "RPBE single point (99 atoms): 188 s on 16 vCPUs (Intel Xeon)."]}